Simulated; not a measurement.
{"formula": "LiPb2OsO6", "space_group": "I4/m", "property": "electric field gradients and quadrupole couplings", "method": {"name": "r²SCAN", "program": "dft", "known_error": "These runs use the DFT code's usual PAW data, as the ground state did."}, "notes": ["The gradients are for atoms at rest. Vzz is the tensor's principal value of largest size. A coupling is the size of eQVzz/h, for the isotope's tabulated quadrupole moment Q (Stone, IAEA, INDC(NDS)-0833, 2021). A site's number counts its element's sites in the structure's order.", "Spin–orbit coupling is left out, which can move the gradients at and beside Pb and Os. In our tests it moved some heavy elements' by next to nothing, and Bi's in Bi₂Se₃ by over half.", "We haven't compared a gradient at Pb and Os with measurement, so the known error doesn't cover it.", "The gradients are those of the magnetic state, whose order, uneven filling of the orbitals or slight distortion can give a site a gradient or an asymmetry that the structure's symmetry forbids. Where it makes a site's atoms differ, the largest is given. An NQR line leaves out the hyperfine field of that order, which would split it.", "The gradient at Os depends on how its open d shell is filled, which spin–orbit coupling, left out here, can change. In our tests on four salts of Fe with nearly degenerate d orbitals, the splittings were mostly 1.6 to 3 times too large.", "The remaining notes are on the crystal's structure and ground state.", "Without a U, r²SCAN can turn an insulating oxide or halide with moments into a metal.", "The magnetic orders were compared without spin–orbit coupling, which is strong on Os, and can change which is lowest.", "r²SCAN can give a metal moments that are too large, or that the real one lacks, and can choose the wrong order."], "caution": "Some of these results are doubtful; see the notes after them.", "structure": {"cell": {"a": 5.477, "c": 8.259}, "sites": [["Li", "2a", 0, 0, 0], ["Pb", "4d", 0, 0.5, 0.25], ["Os", "2b", 0, 0, 0.5], ["O", "4e", 0, 0, 0.2686], ["O", "8h", 0.2081, 0.3213, 0]], "relaxed_in": "r²SCAN", "starting_structure": "a calculated one, made by putting other elements into a structure from the Materials Project or the Crystallography Open Database and relaxing it with the learned potential PET-OMat"}, "values": {"sites": {"Li": {"Vzz_1e21_V_per_m2": 0.07, "asymmetry": 0.0, "isotope": "7Li", "quadrupole_coupling_size_MHz": 0.064, "highest_NQR_line_MHz": 0.032}, "Pb": {"Vzz_1e21_V_per_m2": -10.5, "asymmetry": 0.0}, "Os": {"Vzz_1e21_V_per_m2": -4.76, "asymmetry": 0.0, "Vzz_axis": "along c (towards a neighbouring O)", "isotope": "189Os", "quadrupole_coupling_size_MHz": 99.0, "highest_NQR_line_MHz": 49.5}, "O1": {"Vzz_1e21_V_per_m2": 1.46, "asymmetry": 0.0, "isotope": "17O", "quadrupole_coupling_size_MHz": 0.906, "highest_NQR_line_MHz": 0.272}, "O2": {"Vzz_1e21_V_per_m2": -1.41, "asymmetry": 0.5, "isotope": "17O", "quadrupole_coupling_size_MHz": 0.872, "highest_NQR_line_MHz": 0.25}}}, "ground_state": {"method": "r²SCAN", "program": "dft", "energy_above_hull_meV_per_atom": 0, "magnetic_order": "antiferromagnetic"}, "notes_on_the_results": {"notes": ["By Löwdin's projections in the DFT code, Os's d orbitals hold 5.55 electrons, and dxy + dx²−y² − (dxz + dyz)/2 − dz² is −0.19, with z along the axis of Vzz. These counts move charge from anions to cations, so they compare only between sites with like neighbours, and to about 0.03 electron. A positive imbalance makes Vzz more positive, but uneven p orbitals, which aren't counted, often outweigh it.", "At Li, Pb, O1 and O2, a coarser mesh of k-points may change the gradient by up to a quarter, or by 0.04 × 10²¹ V/m² where it is small."]}, "run_times": {"this_property": ["r²SCAN single point with electric field gradients (20 atoms, 720 k-points, spin-polarised): 63 s on 16 vCPUs (Intel Xeon).", "r²SCAN single point with electric field gradients on a coarser k-mesh as a check (20 atoms, 392 k-points, spin-polarised): 52 s on 4 vCPUs (Intel Xeon).", "r²SCAN single point (20 atoms, 392 k-points, spin-polarised): 36 s on 16 vCPUs (Intel Xeon).", "Together these used 30 vCPU-minutes."]}}